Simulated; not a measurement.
{"formula": "Ag2ReCl6", "space_group": "R-3", "property": "magnetic ordering temperature, exchange couplings and magnons", "method": {"name": "r²SCAN+rVV10 fit to collinear orders' energies, with a classical Monte Carlo", "program": "The DFT code and UppASD 6.0.2", "known_error": "On insulators in our tests, it came within a quarter of the measured ordering temperature for 8 of 17, and was mostly too high."}, "notes": ["These values belong to the calculated collinear order, which may well not be the real one, and another order would have others.", "The couplings are from the energies of collinear orders, with the relaxed crystal held. 12 runs were made, in cells of up to 36 atoms. The k-meshes have 12 to 32 points. The order's distortion, which is averaged out of the structure, is left out of these runs too. It lowers the calculated order, so the model can understate that order's stability and its ordering temperature.", "The model leaves out anisotropy, which can hold a collinear order against a small gain.", "The Curie–Weiss temperature is much rougher than an ordering temperature, and can have the wrong sign where couplings compete.", "A coupling's neighbours are the number of such pairs that an atom of its first site has, on average.", "With the same couplings, quantum spins S would have mean-field and Curie–Weiss temperatures (S + 1)/S times as large as these classical ones.", "The values leave out spin–orbit coupling.", "The remaining notes are on the crystal's structure and ground state.", "Without a U, the gap in r²SCAN+rVV10 of a compound with moments on an open d shell can be several times too narrow.", "With spin–orbit coupling a gap in r²SCAN+rVV10 is usually too narrow, so it needn't be nearer the real one than the gap without.", "The magnetic orders were compared without spin–orbit coupling, which is strong on Re, and can change which is lowest.", "r²SCAN+rVV10 can choose the wrong magnetic order, or give one to a crystal that really has none."], "caution": "Some of these results are doubtful; see the notes after them.", "values": {"neel_temperature_K": null, "mean_field_temperature_K": null, "curie_weiss_temperature_K": -123, "model_keeps_the_order": false, "magnon_bandwidth_meV": null, "mean_spins_with_what_they_induce_μB": {"Re": 3.0}, "chief_couplings": [{"pair": "Re–Re", "distance_Å": 6.5, "neighbours": 6, "spins": "67% opposed", "J_meV": -3.26}, {"pair": "Re–Re", "distance_Å": 6.69, "neighbours": 6, "spins": "67% opposed", "J_meV": -1.98}, {"pair": "Re–Re", "distance_Å": 9.33, "neighbours": 6, "spins": "parallel", "J_meV": -0.04}]}, "structure": {"cell": {"a": 6.497, "c": 16.615}, "sites": [["Ag", "6c", 0, 0, 0.2372], ["Re", "3a", 0, 0, 0], ["Cl", "18f", 0.0142, 0.399, 0.7485]], "relaxed_in": "r²SCAN+rVV10", "starting_structure": "a measured one from the Crystallography Open Database"}, "ground_state": {"method": "r²SCAN+rVV10", "program": "dft", "energy_above_hull_meV_per_atom": 0, "magnetic_order": "antiferromagnetic"}, "notes_on_the_results": {"notes": ["They are fitted to E = −Σ J e·e over pairs of unit vectors, so a positive J favours parallel spins. There are 3 couplings, out to 9.3 Å, which take in those of longer bonds. The fit misses the energies by 0.09 meV per spin, where those energies span 21 meV per spin.", "All of one atom's couplings add up to: Re +10.2 meV. In such a sum each counts as positive where it favours this order. In the model, parallel spins lie 21 meV per spin above this order, with the structure held.", "Cooled in UppASD, the model ends in a spiral or canted state, 0.34 meV per spin below this order. That gain is 6.2% of the cooled state's energy. In that state the Re–Re pairs at 6.50 Å that are parallel in this order have a mean cosine of −0.94, and the Re–Re pairs at 6.50 Å that are opposed in this order have a mean cosine of −0.17.", "In a classical Monte Carlo (UppASD) the cooled state orders at 13 K, against 42 K in mean field. Since that state isn't the collinear order that was calculated, neither of its temperatures is given as a value.", "The remaining notes are on the crystal's structure and ground state.", "The crystal's relaxation moved far from the starting structure.", "In its magnetic order, a distortion strains the crystal by up to 0.4% and shifts atoms by up to 0.02 Å, which is averaged out in the structure that is given."]}, "run_times": {"this_property": ["r²SCAN+rVV10 single point, 12 runs (spin-polarised): from 8 s (18 atoms, 24 k-points) to 25 s (36 atoms, 12 k-points) on 16 vCPUs (AMD EPYC), summing to 2.5 min.", "UppASD, classical Heisenberg Monte Carlo temperature scan with the model's ground state (2 spins and 18 couplings per cell, supercells of some thousands of spins): 55 s on 16 vCPUs (AMD EPYC).", "Together these used 55 vCPU-minutes."]}}